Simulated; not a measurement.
{"formula": "Rb4ScPu3S8", "space_group": "R-3m", "property": "refractive index and optical absorption", "method": {"name": "r²SCAN+rVV10 by independent particles, moved to HSE06's gap, without excitons, local fields, phonons or spin–orbit coupling", "program": "dft", "known_error": "We have no test on magnets, and in our tests on 54 other crystals with direct gaps over 1.2 eV, it missed the refractive index measured below the gap by 3% on average."}, "notes": ["Spin–orbit coupling, which is left out, splits a partly filled f shell, and may change the gap and this spectrum markedly.", "The onsets share the error of HSE06's gap. We have no test on such magnets, and in our tests on four magnetic dioxides of actinides HSE06 missed the measured gap by 0.3 eV on average.", "Coordinates of k are in the reciprocal axes of the conventional cell.", "The remaining notes are on the crystal's structure and ground state.", "A partly filled 5f shell has several states in r²SCAN, and a calculation can end in one that is up to 0.1 eV per atom above the lowest, with another gap and another ranking of the magnetic orders.", "r²SCAN puts the filled 5f levels of plutonium too high and the empty ones too low, so the real gap may be much wider than r²SCAN's.", "With spin–orbit coupling a gap in r²SCAN+rVV10 is usually too narrow, so it needn't be nearer the real one than the gap without.", "r²SCAN+rVV10 can choose the wrong magnetic order, or give one to a crystal that really has none."], "caution": "Some of these results are doubtful; see the notes after them.", "structure": {"cell": {"a": 8.153, "c": 22.72}, "sites": [["Rb", "3a", 0, 0, 0], ["Rb", "9e", 0.5, 0, 0], ["Sc", "3b", 0, 0, 0.5], ["Pu", "9d", 0.5, 0, 0.5], ["S", "6c", 0, 0, 0.2328], ["S", "18h", 0.1588, 0.8412, 0.5634]], "relaxed_in": "r²SCAN+rVV10", "starting_structure": "a calculated one from the Alexandria database"}, "values": {"refractive_index_at_long_wavelengths": 2.25, "electronic_permittivity": 5.04, "refractive_index_at_589_nm": 2.58, "refractive_index_at_589_nm_by_polarisation": {"across c": 2.76, "along c": 2.2}, "birefringence_at_long_wavelengths": 0.246, "birefringence_at_589_nm": 0.554, "abbe_number": null, "onset_of_direct_absorption_at_1_per_μm_eV": 2.15, "onset_above_band_gap_eV": 0.0, "onset_of_direct_absorption_at_10_per_μm_eV": 2.28, "direct_absorption_at_589_nm_per_μm": 0, "efficiency_of_an_ideal_solar_cell_0.5_μm_thick_by_direct_absorption_percent": 19.4}, "ground_state": {"method": "r²SCAN+rVV10", "program": "dft", "energy_above_hull_meV_per_atom": 7, "magnetic_order": "ferromagnetic", "kind_of_order_is_decided_in_this_method": false}, "notes_on_the_results": {"notes": ["Every transition is moved up by 1.43 eV, which makes the least direct gap 2.15 eV, as in HSE06. That is also its band gap. The calculated cell is nearly 4 copies of a smaller one, whose bands it folds together, so the least direct gap here may be an indirect gap of that smaller cell.", "The transition across r²SCAN+rVV10's least direct gap, at a point near k = (0.25, 0.21, 0.07) in this cell's folded zone, is forbidden or nearly so: its Kane energy 2|p|²/m is under 0.01 eV. No transition at that point up to 3.0 eV higher has a mean Kane energy of 1 eV.", "The polarisations' onsets lie close together: their spread, from where one reaches 1 per μm to where all do, is 0.01 eV.", "Up to 9 eV, the mean ε₂, smoothed by 0.1 eV, has peaks of 1.5 at 2.4 eV, 3.6 at 3.1 eV, 4.3 at 5.1 eV and 4.9 at 6.4 eV.", "The mean index rises by 0.0154 from 656 to 486 nm, for an Abbe number of 103.8, which doesn't count, since the crystal absorbs at or near those wavelengths.", "Sunlight (AM1.5G) offers 11.5 mA/cm² above the band gap of 2.15 eV, of which a film 500 nm thick on a mirror, with no reflection at its front, absorbs 11.4. With only the radiative loss of a perfect absorber with that gap, a film's efficiency would be 19.4%. That is as uncertain as the absorption near the edge.", "The shift exceeds the gap that it corrects, so the strength of the absorption near the edge is uncertain. Where that absorption is strong, the index is uncertain too, even at long wavelengths. In a magnet one shift for all transitions is crude, and those within an ion's own shell, which colour many such crystals, are missing. With Pu, spin–orbit coupling could lower the edge by anything from almost nothing to about 1.2 eV, and no value from this spectrum is corrected for that. If p, d or f levels of Pu form a band edge, spin–orbit coupling mixes them, which can brighten a weak or forbidden transition, though not one that parity forbids. r²SCAN+rVV10 misplaces the f levels of Pu, so the transitions from or to them are unreliable.", "The remaining notes are on the crystal's structure and ground state.", "The ground state's moments on plutonium are the spins alone, without the orbital moments that spin–orbit coupling brings. The real moments on plutonium, and their order, may be quite different, or they may vanish.", "The magnetic order is undecided, since the lowest states are too close to rank with confidence."]}, "run_times": {"this_property": ["HSE06 single point with band energies, 2 runs (16 atoms, 16 k-points, bands at 3 k-points, spin-polarised): 4.0 to 4.8 min each on 16 vCPUs (Intel Xeon).", "PBEsol+U single point, 2 runs (16 atoms, 9 k-points, spin-polarised): 10 to 27 s each on 4 vCPUs (Intel Xeon).", "PBEsol+U search for the lowest filling of the orbitals (16 atoms, 9 k-points, spin-polarised, light settings): 1.8 min on 4 vCPUs (Intel Xeon).", "r²SCAN+rVV10 single point with independent-particle optics, 2 runs (16 atoms, 98 k-points, spin-polarised): 75 s (1 k-point for the optics, 66 empty bands) and 10 min (119 empty bands, k·p interpolation between the k-points) on 16 vCPUs (Intel Xeon).", "Together these used 5.5 vCPU-hours."]}}